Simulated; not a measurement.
{"molecule": "TaBr", "what": "The cross section and rate for the ionisation of tantalum monobromide by electrons, with its polarisability, in the gas", "formula": "BrTa", "about": "Each species is calculated as one molecule in vacuum, in its lowest form found. Molecules are chosen to fill series, and some have never been made.", "series": ["The ions of MBr, in the gas", "The ions of TaX, in the gas", "The ions of TaOₙBr, in the gas", "The ions of TaClₙBr, in the gas", "The ions of TaBrₙ, in the gas"], "method": {"structure": "The lowest form found of the neutral, a triplet, from starts that the learned potential OrbMol-v2 proposed. It was relaxed in ωB97X-D3(BJ), in PySCF.", "cross_section": "The binary-encounter-Bethe (BEB) model of Kim and Rudd (Phys. Rev. A 50, 3954), a formula with no fitted constant, on the binding and kinetic energies of Hartree–Fock orbitals from PySCF 2.15.1. Those are in def2-TZVP. The level with the largest share (63%) of the orbital that ωB97X-D3(BJ)'s ion lacks is moved to ωB97M-V's vertical ionisation energy, as is any that lies above that, and the others keep Hartree–Fock's energies, which are often too deep. The rates depend strongly on those levels, so they're rougher than the peak. It's the total over all the ions that a collision gives, but leaves out excitation followed by autoionisation. Orbitals of like energies are listed together. Atoms beyond Ne have that basis uncontracted, and SBKJC core potentials, after Huo and Kim (Chem. Phys. Lett. 319, 576). Ionisation from those cores is left out.", "on_G₀W₀'s_levels": "The same sum, on ωB97X-D3(BJ)'s orbitals in that basis, with their binding energies from PySCF's G₀W₀ (density-fitted, by analytic continuation), and with no level moved. Each estimates a band of the photoelectron spectrum, without spin–orbit coupling, though beyond about 20 eV a real band often breaks up into satellites. Levels that DFT puts deeper than 40 eV only keep DFT's energies, and are marked so. A level's make-up is Löwdin's, in the free atoms' orbitals. Each spin has levels of its own, which only roughly stand for the ion's multiplets.", "dipole_and_polarisability": "ωB97M-V without its VV10 term, in PySCF, with all electrons in x2c-TZVPPall and diffuse functions. The polarisability is the electronic part alone, from the dipole in small static fields."}, "checks_against_measurements": ["On 1 measured peak cross section of a transition metal's compound, BEB on Hartree–Fock's levels is off by 0.30 Å² (2.0%), but that is too few to judge. BEB on G₀W₀'s levels is off by 9.7%.", "The rates, and the cross sections away from the peak, aren't checked.", "On 23 measured first photoelectron bands of transition metals' compounds (mostly closed shells), G₀W₀ is off by a mean of 0.25 eV (2.6%) and at most 0.7 eV, which passes the limit of 5% that was set beforehand. Their deeper levels aren't checked.", "On 16 measured polarisabilities (of hydrides, halides, three metallocenes and OsO4), ωB97M-V is off by a mean of 0.31 Å³ (3.6%), which passes the limit of 6% that was set beforehand, as do its trends. It had no case like this one, so this counts as unchecked."], "doubts": ["Some of these results are doubtful; see the notes after them."], "vertical_ionisation_energy_eV": {"ωB97M-V": 7.59, "PBE0-D3(BJ)": 7.23, "r²SCAN-D4": 7.11, "B2GP-PLYP-D3(BJ)": 7.36, "CCSD(T)": 7.51}, "Hartree–Fock_orbitals_[binding_eV,kinetic_eV,electrons]": [[6.8, 10.4, 1, "moved to the ionisation energy"], [9.3, 23.8, 1], [9.6, 39.4, 2], [12.0, 17.7, 4], [13.4, 21.1, 2], [28.0, 14.3, 2], [47.3, 47.7, 2], [49.1, 46.4, 1], [51.3, 46.0, 3], [87.4, 36.3, 1], [89.6, 35.5, 1]], "BEB_cross_section_Å²": {"8 eV": 0.0934, "10 eV": 0.669, "12 eV": 1.52, "15 eV": 3.35, "20 eV": 5.77, "30 eV": 8.23, "50 eV": 9.52, "70 eV": 9.43, "100 eV": 8.74, "200 eV": 6.53, "500 eV": 3.68, "1000 eV": 2.2}, "its_peak": {"eV": 56, "Å²": 9.56}, "BEB_rate_coefficient_for_Maxwellian_electrons_m³_per_s": {"kT = 2 eV": {"with_the_methods'_highest_and_lowest_ionisation_energies": [1.1e-15]}, "kT = 3 eV": {"with_the_methods'_highest_and_lowest_ionisation_energies": [5.6e-15]}, "kT = 5 eV": {"with_the_methods'_highest_and_lowest_ionisation_energies": [2.5e-14]}, "kT = 10 eV": {"with_the_methods'_highest_and_lowest_ionisation_energies": [9.6e-14]}}, "on_G₀W₀'s_levels": {"G₀W₀_levels_[binding_eV,kinetic_eV,electrons,make-up]": [[7.0, 14.5, 1, "80% Ta 6s"], [7.8, 38.4, 2, "87% Ta 5d"], [8.2, 19.0, 1, "71% Ta 6s, 26% Ta 5d"], [11.3, 18.4, 4, "87% Br 4p"], [12.5, 21.2, 2, "80% Br 4p"], [23.8, 14.4, 2, "91% Br 4s"], [44.7, 47.0, 3, "100% Ta 5p", "DFT's"], [46.1, 46.5, 3, "100% Ta 5p", "DFT's"], [79.9, 36.5, 2, "100% Ta 5s", "DFT's"]], "BEB_cross_section_Å²": {"8 eV": 0.278, "10 eV": 1.46, "12 eV": 2.69, "15 eV": 4.91, "20 eV": 7.57, "30 eV": 10.2, "50 eV": 11.5, "70 eV": 11.2, "100 eV": 10.3, "200 eV": 7.56, "500 eV": 4.21, "1000 eV": 2.5}, "its_peak": {"eV": 53, "Å²": 11.5}, "BEB_rate_coefficient_for_Maxwellian_electrons_m³_per_s": {"kT = 2 eV": 1.6e-15, "kT = 3 eV": 7.8e-15, "kT = 5 eV": 3.3e-14, "kT = 10 eV": 1.2e-13}, "agreement": "Its first level, at 7.04 eV, is 3% below ωB97M-V's vertical ionisation energy without its spin–orbit shift. Its peak is 20% above that on Hartree–Fock's levels, and its rate at kT = 3 eV is 61% above theirs."}, "in_ωB97M-V": {"dipole_moment_D": 1.79, "mean_polarisability_Å³": 14.4}, "atoms_in_ωB97X-D3(BJ)_Å": "Ta 0.000 0.000 0.000; Br -2.118 0.360 1.069", "notes_on_the_results": {"doubts": ["Hartree–Fock's electronic state is only partly like DFT's, so the sum on its levels is rougher than usual.", "The spin–orbit shift, which is only rough for a transition metal's ions, is 0.34 eV for the vertical ionisation energy.", "The methods disagree on the spin of TaBr: the quintet is lower in PBE0-D3(BJ) and r²SCAN-D4, by up to 0.28 eV. The relaxed TaBr is taken as the triplet in every method.", "The methods disagree on the spin of TaBr: the singlet is lower in r²SCAN-D4, by up to 0.02 eV. The relaxed TaBr is taken as the triplet in every method.", "In the reference determinant of B2GP-PLYP-D3(BJ), TaBr is a mixture of spins (⟨S²⟩ is 2.40, against 2.00 for a pure triplet), which makes B2GP-PLYP-D3(BJ) less sure."]}, "run_times": ["ωB97X-D3(BJ) relaxations of a neutral species, with its vibrations, and its single points in four functionals and with spin–orbit coupling, and its ions at that structure, its Hartree–Fock orbitals and its dipole in small fields, in PySCF (2 atoms): 859 s on 4 vCPUs (AMD EPYC).", "ωB97X-D3(BJ) single points of a neutral and its cation, with the neutral's Hartree–Fock orbitals and G0W0 levels, in PySCF (2 atoms): 25 s on 4 vCPUs (AMD EPYC)."]}